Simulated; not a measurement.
{"formula": "ZnF2", "space_group": "P4_2/mnm", "property": "relaxed structure and ground state", "method": {"name": "rVV10", "program": "VASP 6.6.1", "in_general": "The crystal is relaxed with density functional theory in VASP, a plane-wave PAW code, using rVV10, a nonlocal van der Waals functional, with spin. DFT starts from a learned potential's guess (PET-MAD or PET-OMat) where that lies near the starting structure, and from the starting structure too where the guess goes far. A few collinear magnetic orders are tried wherever a moment survives, and the relaxation keeps the starting symmetry unless such an order lowers it. All this is at 0 K, for perfectly ordered crystals, without zero-point energy, spin–orbit coupling or a Hubbard U. VASP gives the energies, forces and stresses, and our own optimiser moves the atoms and the cell, with the stress corrected for the finite cutoff."}, "structure": {"cell": {"a": 4.766, "c": 3.189}, "sites": [["Zn", "2a", 0, 0, 0], ["F", "4f", 0.3032, 0.3032, 0]], "relaxed_in": "rVV10", "starting_structure": "a measured one from the Crystallography Open Database", "before_relaxation": {"space_group": "P4_2/mnm", "cell": {"a": 4.704, "c": 3.134}, "sites": [["Zn", "2a", 0, 0, 0], ["F", "4f", 0.3035, 0.3035, 0]]}}, "values": {"volume_Å3_per_atom": 12.08, "density_g_per_cm3": 4.74, "formation_energy_eV_per_atom": -2.433, "band_gap_eV": 3.22, "least_direct_gap_eV": 3.22, "magnetic_order": "none"}, "measured": ["Measured at 293 K: a = 4.704 Å and c = 3.134 Å (O'Toole and Streltsov, Acta Crystallographica B, 2001; COD 2103615). The relaxed volume is 4.5% larger. In the measured cell, the relaxed fractional coordinates put every atom within 0.01 Å of its measured place."], "notes_on_the_results": {"notes": ["Relaxed ZnF₂: space group P4_2/mnm, 6 atoms in the primitive cell, 12.08 Å³ per atom, 4.74 g/cm³", "Neighbours: Zn has 6 F (2 at 2.04 and 4 at 2.07 Å) [ZnF₆ octahedron, angles 80 to 100°]. F has 3 Zn (1 at 2.04 and 2 at 2.07 Å). The shortest Zn–Zn distance is 3.19 Å.", "Formation energy: −2.433 eV per atom, from hcp Zn (space group P6_3/mmc) and F₂ molecules.", "Magnetism: no moments survive from a start with parallel spins.", "Band gap (rVV10): 3.22 eV, direct, at Γ."]}, "run_times": {"this_calculation": ["VASP, rVV10 single point, 2 runs (6 atoms): 24 s (72 k-points, spin-polarised, light settings) and 32 s (300 k-points) on 16 vCPUs (AMD EPYC).", "The learned potential PET-OMat, finite-difference Hessian to precondition DFT's relaxation (6 atoms): 16 s on 4 vCPUs (AMD EPYC).", "VASP, rVV10 relaxation (6 atoms, 72 k-points, 3 steps): 54 s on 16 vCPUs (AMD EPYC).", "VASP, rVV10 single point with band energies (6 atoms, 175 k-points, bands at 110 k-points): 33 s on 16 vCPUs (AMD EPYC).", "Together these used 39 vCPU-minutes."]}}